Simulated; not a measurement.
{"fragment": "Al(C2H5)2(EtCp)", "formula": "AlC11H19", "abbreviations": {"EtCp": "ethylcyclopentadienyl, C7H9"}, "face": "Ni₂Al₃(10-11)", "about": "Part of a network of reactions for the thermal atomic layer deposition of Ni2Al3 on itself. The slab was cut from the crystal at rev-vdW-DF2's lattice (a = 4.023, c = 4.895 Å), and is 8.5 Å thick, with its lowest 56% of atoms held and Al outermost. In rev-vdW-DF2 it had the lowest surface energy of 27 endings of 9 low-index faces that aren't polar, each in its smallest cell, at chemical potentials midway between those of the film's equilibria with its two neighbouring solids. In rev-vdW-DF2's tests of this slab with Cl, CO and an adatom, a finer k-mesh than the energies' moved an energy of adsorption by up to 0.01 eV (0.9%), a wider cell (where the site was the same) by 0.01 eV (0.9%), and more held layers by 0.04 eV (2.9%), where the percentages are of those energies' mean size.", "method": "Plane-wave PAW DFT. rev-vdW-DF2 made the structures and vibrations, from starts that learned potentials proposed, and r²SCAN+rVV10, optB88-vdW and RPBE are single points on those structures. optB88-vdW is close kin to rev-vdW-DF2, so their agreement shows little, and RPBE has no dispersion, so it binds large fragments too weakly. A star marks what is adsorbed. Each fragment is alone in its cell on a clean face, where a film that grows is crowded and rough. Energies are electronic, with no zero-point energy unless they say so. The slab is Al96Ni48, with its lowest 80 atoms held, in a cell of 1.93 nm² by 27.5 Å, with a dipole correction. Its k-mesh is 2×2 shifted for structures and 3×3 for energies, which are extrapolated from a Gaussian smearing of 0.2 eV. Each energy had a search for lower electronic states. rev-vdW-DF2's also tested for a magnet, and the other methods have spin only where it found one. Free molecules and solids were relaxed in rev-vdW-DF2 too, in cells and meshes of their own, and each method has one cutoff for them and the slab. Atoms count as bonded within 1.22 times the sum of their covalent radii plus 0.1 Å, and hollows of different stacking aren't told apart. Wavenumbers are with the slab held still, so by the reduced mass the stretch of a bond to one of its atoms is too low, by up to about half where that atom is much the lighter.", "search": "The learned potential PET-MAD relaxed 112 starts, which were made by docking it at random sites. It then tried 96 changes to the lowest. Another learned potential relaxed 144 more starts. DFT relaxed 4 of the proposed structures.", "known_errors": ["Against 9 binding energies of H, O and small molecules on Ru, Rh and Ir, derived from measurements, the mean absolute error was 0.33 eV (29% of the mean size) in rev-vdW-DF2, 0.49 (43%) in r²SCAN+rVV10, 0.33 (29%) in optB88-vdW and 0.29 (25%) in RPBE. In rev-vdW-DF2, all of them were too strong. RPBE's error is mostly that of NH₃ and two alkanes, which it binds too weakly or not at all. In rev-vdW-DF2, 7 differences between them of over 0.2 eV (0.61 on average) were 25% off, and 100% had the right sign. So rev-vdW-DF2 missed our pass mark (0.2 eV and 25%, with differences under 50% off and 85% right in sign). Trends between faces are barely tested. No measured case had a halogen, a precursor or a large ligand, or was on Mo or a compound.", "In all 26 whole reactions that were checked against tabulated enthalpies (of metal halides, carbonyls and RuO₄), all four methods put the way from the gaseous precursor to the film too far uphill, by a mean 1.6 to 1.9 eV a molecule (47% to 57% of the mean size). Their spread doesn't show this error, and how it's shared among the steps is unknown.", "A random 75 early fragments were searched again, about three times as hard and from another seed. In rev-vdW-DF2 that found a state over 0.1 eV lower (3% of a mean formation energy) in 6 of them, by at most 0.8 eV. The larger ones among them had had about 50 to 65 starts on PET-MAD, where later ones have 112."], "first_starts_that_became_something_else_on_PET-MAD": {"Al(C2H5)(EtCp)* + C2H5*": 14, "Al(EtCp)* + 2 C2H5*": 3, "Al(cyclo[C(CH2CH3)CHCH(CH2CH3)CHCH])(C2H5)*": 1}, "adsorption_energy_eV": {"reaction": "Al(C2H5)2(EtCp)(g) → Al(C2H5)2(EtCp)*", "rev-vdW-DF2": -2.12, "r²SCAN+rVV10": -2.23, "optB88-vdW": -2.19, "RPBE": -0.51, "range": "1.72 eV, 98% of their mean size (0.11 eV without RPBE)", "signs": "agree"}, "formation_energy_eV": {"reaction": "Al(solid) + 11 CH4(g) → Al(C2H5)2(EtCp)* + 12.5 H2(g)", "rev-vdW-DF2": 7.6, "r²SCAN+rVV10": 8.71, "optB88-vdW": 7.31, "RPBE": 10.74, "range": "3.43 eV, 40% of their mean size (1.40 eV without RPBE)", "signs": "agree"}, "desorption": {"about": "Whole, by detailed balance with an ideal gas, assuming that every collision sticks with no barrier, on 15 sites a nm². It may react sooner. The adsorbate's atoms vibrate harmonically on a rigid slab, with imaginary modes and those under 50 cm⁻¹ raised to that, which understates the entropy of what is loosely bound.", "°C": [200, 300, 400], "rev-vdW-DF2_zero_point_change_on_adsorbing_eV": -0.06, "free_energy_of_adsorption_at_10_Pa_eV": {"rev-vdW-DF2": [-0.68, -0.38, -0.08], "r²SCAN+rVV10": [-0.79, -0.49, -0.18], "optB88-vdW": [-0.75, -0.44, -0.14]}, "log10_rate_constant_per_s": {"rev-vdW-DF2": [-3.5, 0.4, 3.1], "r²SCAN+rVV10": [-4.6, -0.5, 2.3], "optB88-vdW": [-4.2, -0.2, 2.6], "range": [1.1, 0.9, 0.8]}, "unbound_at_this_structure_or_too_weakly_bound_for_a_rate_in": ["RPBE"]}, "in_rev-vdW-DF2": {"bonded": "Al to 4 Al; C to 1 Al (×3)", "bonds_to_the_slab_Å": {"Al1–Al(s)": [2.67, 2.98, 2.99, 3.08], "C26–Al(s)": [2.07], "C28–Al(s)": [2.13], "C30–Al(s)": [2.1]}, "own_bonds_Å": {"Al1–C2": 2.01, "C2–C5": 1.54, "Al1–C9": 2.01, "C9–C12": 1.53, "C16–C20": 1.54, "C20–C23": 1.5, "C23–C24": 1.37, "C24–C26": 1.49, "Al1–C28": 2.38, "C26–C28": 1.57, "C23–C30": 1.49, "C28–C30": 1.56}, "bader_charge_e": -1.82, "bader_charges_e": {"Al1": 1.73, "C2": -0.64, "C5": 0.03, "C9": -0.64, "C12": 0.03, "C16": 0.03, "C20": 0.05, "C23": -0.08, "C24": -0.15, "C26": -0.55, "C28": -0.79, "C30": -0.54}, "work_function_eV": {"clean": 3.88, "with_it": 3.74}, "largest_move_of_a_slab_atom_Å": 0.28, "wavenumbers_cm-1": "38 52 60 66 69 73 80 95 102 103 126 143 152 162 193 196 217 240 255 278 299 360 377 457 502 542 559 580 587 611 615 702 767 778 809 865 874 880 900 925 930 933 955 960 968 979 991 1026 1045 1095 1126 1148 1154 1157 1193 1203 1211 1218 1231 1286 1300 1353 1357 1358 1386 1389 1420 1433 1442 1445 1445 1452 1455 1522 2804 2874 2882 2898 2901 2913 2928 2930 2932 2941 2945 2949 2952 2963 2970 2983 3012 3014 3071", "poses_and_their_eV_above_it_on_the_structures_mesh": [["Al to 4 Al; C to 1 Al (×3)", 0.0], ["Al to 3 Al; C to 1 Al (×4)", 0.14], ["Al to 3 Al; C to 1 Al (×3)", 0.22]], "structure_Å": "Al1 0.00 0.00 2.19; C2 -0.67 -1.54 3.29; H3 -1.48 -2.09 2.79; H4 0.17 -2.26 3.35; C5 -1.11 -1.12 4.70; H6 -1.41 -1.99 5.31; H7 -0.30 -0.60 5.25; H8 -1.97 -0.44 4.68; C9 1.21 1.24 3.21; H10 0.62 1.51 4.11; H11 1.40 2.20 2.69; C12 2.53 0.59 3.63; H13 3.15 0.34 2.75; H14 3.13 1.24 4.28; H15 2.36 -0.35 4.17; C16 -5.50 1.17 4.65; H17 -6.50 1.06 5.09; H18 -5.02 0.18 4.64; H19 -4.91 1.82 5.31; C20 -5.60 1.76 3.23; H21 -6.11 2.74 3.27; H22 -6.22 1.09 2.61; C23 -4.24 1.92 2.61; C24 -3.53 3.09 2.51; H25 -3.92 4.06 2.82; C26 -2.13 2.88 2.06; H27 -1.39 3.38 2.70; C28 -1.98 1.32 2.10; H29 -1.55 1.09 3.10; C30 -3.44 0.77 2.11; H31 -3.55 -0.16 2.71; Al(s) -0.76 -1.78 -0.09; Al(s) 1.35 1.37 -0.09; Al(s) -1.37 0.92 0.09; Al(s) 1.87 -1.27 0.10; Al(s) -1.98 3.69 0.16; Al(s) -4.16 0.40 0.18"}, "notes_on_the_results": {"doubts": ["It has a ring that lies on the slab, and holds its Al by only one carbon, so it's well on the way to splitting."]}, "run_times": ["a search for a fragment's poses with the learned potential PET-MAD (175 atoms): 2,026 s on 16 vCPUs (Intel Xeon).", "relaxations with a learned potential, and not DFT (175 atoms): 66 s on one shared H100.", "rev-vdW-DF2 relaxation of a slab, 5 runs (144 to 175 atoms): 128 to 1,283 s each on 16 vCPUs (AMD EPYC, Intel Xeon).", "rev-vdW-DF2 single point on a slab, with a search for lower electronic states, 2 runs (144 atoms): 99 to 707 s each on 16 vCPUs (AMD EPYC, Intel Xeon).", "r²SCAN+rVV10 single point on a slab, with a search for lower electronic states, 2 runs (144 to 175 atoms): 270 to 380 s each on 16 vCPUs (AMD EPYC, Intel Xeon).", "optB88-vdW single point on a slab, with a search for lower electronic states, 2 runs (144 to 175 atoms): 102 to 138 s each on 16 vCPUs (AMD EPYC).", "RPBE single point on a slab, with a search for lower electronic states, 2 runs (144 to 175 atoms): 76 to 107 s each on 16 vCPUs (AMD EPYC).", "a run of the DFT code that needed more memory (175 atoms): 510 s on 16 vCPUs (Intel Xeon).", "rev-vdW-DF2 single point on a slab, with a search for lower electronic states (175 atoms): 316 s on 32 vCPUs (AMD EPYC).", "rev-vdW-DF2 force constants of an adsorbate by finite differences in the DFT code, 6 runs (175 atoms): 1,090 to 3,056 s each on 16 vCPUs (AMD EPYC, Intel Xeon)."]}